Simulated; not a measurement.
{"series": "Al on Hf's site in monoclinic HfO2, at each charge, as a scatterer of heat", "what_changes": "the charge", "about": "These values are gathered from the members' own records, and the series may have further members that aren't given here. A pair of members is compared in the methods that have both. The methods disagree on it if two put it in opposite orders, each by more than any stated margin, and it's otherwise too close to tell if one is within that margin. Signs are counted likewise. A percentage is null where the mean size is within the margin. Agreement between methods doesn't show that they're right.", "quantities": [{"quantity": "the thermal resistivity that 1e20 defects per cm³ add at 300 K, in m K/kW", "methods_and_checks": ["Each value is from VASP's force constants in that method, our T-matrix for one defect, and phono3py's Boltzmann equation, with our own sum over the three lowest branches. HSE06 and PBEsol take part of their force constants from r²SCAN, so the three aren't independent. Scattering by free carriers is left out, and for dopants that give them the measured added resistivity is typically four times r²SCAN's. For other impurities r²SCAN's is typically off by a factor of 1.6, either way. Both missed our pass mark of 1.5. Defects nearly always lower the conductivity, so the tally of signs says little here."], "members": [{"member": "a charge of +1", "note": "It's rough in HSE06 and PBEsol, for a reason that its own record gives.", "r²SCAN": 30.8, "HSE06": 30.9, "PBEsol": 32.0}, {"member": "a charge of −1", "r²SCAN": 12.3, "HSE06": 13.0, "PBEsol": 12.4}], "agreement": {"all methods": {"on_each_member's_sign": {"agree": 2, "disagree": 0}, "on_each_pair's_order": {"agree": 1, "disagree": 0}}, "HSE06 against r²SCAN": {"on_each_member's_sign": {"agree": 2, "disagree": 0}, "on_each_pair's_order": {"agree": 1, "disagree": 0}, "mean_difference": 0.4, "mean_absolute_difference_as_percent_of_the_mean_size": 1.9, "mean_absolute_difference_in_changes_between_members_as_percent_of_their_mean_size": 3.2}, "PBEsol against r²SCAN": {"on_each_member's_sign": {"agree": 2, "disagree": 0}, "on_each_pair's_order": {"agree": 1, "disagree": 0}, "mean_difference": 0.65, "mean_absolute_difference_as_percent_of_the_mean_size": 3.0, "mean_absolute_difference_in_changes_between_members_as_percent_of_their_mean_size": 5.9}}}, {"quantity": "the fall in the conductivity, as a mean over directions, at 300 K with 1e20 defects per cm³, in per cent", "methods_and_checks": ["Each value is from VASP's force constants in that method, our T-matrix for one defect, and phono3py's Boltzmann equation, with our own sum over the three lowest branches. HSE06 and PBEsol take part of their force constants from r²SCAN, so the three aren't independent. Scattering by free carriers is left out, and for dopants that give them the measured added resistivity is typically four times r²SCAN's. For other impurities r²SCAN's is typically off by a factor of 1.6, either way. Both missed our pass mark of 1.5. Defects nearly always lower the conductivity, so the tally of signs says little here."], "members": [{"member": "a charge of +1", "note": "It's rough in HSE06 and PBEsol, for a reason that its own record gives.", "r²SCAN": 28.7, "HSE06": 28.8, "PBEsol": 29.7}, {"member": "a charge of −1", "r²SCAN": 13.9, "HSE06": 14.5, "PBEsol": 14.1}], "agreement": {"margin": 1.0, "all methods": {"on_each_member's_sign": {"agree": 2, "disagree": 0}, "on_each_pair's_order": {"agree": 1, "disagree": 0}}, "HSE06 against r²SCAN": {"on_each_member's_sign": {"agree": 2, "disagree": 0}, "on_each_pair's_order": {"agree": 1, "disagree": 0}, "mean_difference": 0.35, "mean_absolute_difference_as_percent_of_the_mean_size": 1.6, "mean_absolute_difference_in_changes_between_members_as_percent_of_their_mean_size": 3.4}, "PBEsol against r²SCAN": {"on_each_member's_sign": {"agree": 2, "disagree": 0}, "on_each_pair's_order": {"agree": 1, "disagree": 0}, "mean_difference": 0.6, "mean_absolute_difference_as_percent_of_the_mean_size": 2.8, "mean_absolute_difference_in_changes_between_members_as_percent_of_their_mean_size": 5.4}}}, {"quantity": "the guest's mean stiffness against being moved alone, as a change in per cent from that of the atom that it replaces", "methods_and_checks": ["Each value is from VASP's force constants in that method, our T-matrix for one defect, and phono3py's Boltzmann equation, with our own sum over the three lowest branches. HSE06 and PBEsol take part of their force constants from r²SCAN, so the three aren't independent. Scattering by free carriers is left out, and for dopants that give them the measured added resistivity is typically four times r²SCAN's. For other impurities r²SCAN's is typically off by a factor of 1.6, either way. Both missed our pass mark of 1.5."], "members": [{"member": "a charge of +1", "note": "It's rough in HSE06 and PBEsol, for a reason that its own record gives.", "r²SCAN": -22.0, "HSE06": -24.0, "PBEsol": -24.0}, {"member": "a charge of −1", "r²SCAN": -47.0, "HSE06": -49.0, "PBEsol": -50.0}], "agreement": {"margin": 2.0, "all methods": {"on_each_member's_sign": {"agree": 2, "disagree": 0}, "on_each_pair's_order": {"agree": 1, "disagree": 0}}, "HSE06 against r²SCAN": {"on_each_member's_sign": {"agree": 2, "disagree": 0}, "on_each_pair's_order": {"agree": 1, "disagree": 0}, "mean_difference": -2.0, "mean_absolute_difference_as_percent_of_the_mean_size": 5.8, "mean_absolute_difference_in_changes_between_members_as_percent_of_their_mean_size": 0.0}, "PBEsol against r²SCAN": {"on_each_member's_sign": {"agree": 2, "disagree": 0}, "on_each_pair's_order": {"agree": 1, "disagree": 0}, "mean_difference": -2.5, "mean_absolute_difference_as_percent_of_the_mean_size": 7.2, "mean_absolute_difference_in_changes_between_members_as_percent_of_their_mean_size": 4.0}}}]}